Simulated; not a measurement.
{"formula": "ErZnTl", "space_group": "P6_3/mmc", "property": "surface energy and work function", "of": {"face": "(1 1 -2 4)", "termination": "ErZnTl, with ErZnTl at 1.42 Å beneath it as cut"}, "method": {"name": "r²SCAN on a slab", "program": "our DFT code", "known_error": "In our r²SCAN tests, work functions were 0.2 eV too low on average and up to 0.7 (37 faces of 16 crystals), and five elements' mean surface energies within 21% of measurement; compounds' are untested."}, "notes": ["The surface stress is rough: in our test on one face of a metal, it went from 0.8 to 1.9 N/m with the mesh and the thickness.", "The cut breaks 12.8 Er–Tl (3.22 Å), 12.8 Er–Zn (3.22 Å), 4.3 Er–Er (3.62 Å) and 4.3 Zn–Tl (2.66 Å) bonds per nm², for the two new faces together.", "The slab is bare and stoichiometric. A learned potential (PET-OMat) chose its cut and starting positions, from which r²SCAN relaxed it, with its middle held. A reconstruction may have been missed, and no other thickness was tried.", "The values leave out spin–orbit coupling.", "The remaining notes are on the crystal's structure and ground state.", "A real form can lie above another if it is made at high pressure or temperature. DFT can also misrank two forms, as r²SCAN puts rutile above anatase, and hcp Co above bcc.", "Er is calculated as trivalent, with its 4f electrons held in the core, so their moment and levels are left out. Its PAW file is pslibrary's, regenerated with an added f projector that was set by agreement with VASP.", "The ground state's values with spin–orbit coupling are our DFT code's without it, plus the changes that VASP finds in r²SCAN, since our DFT code can't add it with our PAW files that hold 4f electrons in the core."], "caution": "Some of these results are doubtful; see the notes after them.", "values": {"surface_energy_J_per_m2": 1.05, "work_function_eV": 3.8, "tensile_surface_stress_averaged_over_directions_N_per_m": 0.7, "outer_atoms_move_out_from_slab_middle_A": {"Zn": -0.29, "Tl": 0.0, "Er": -0.15}}, "structure": {"cell": {"a": 4.612, "c": 7.232}, "sites": [["Er", "2a", 0, 0, 0], ["Zn", "2c", "1/3", "2/3", 0.25], ["Tl", "2d", "1/3", "2/3", 0.75]], "relaxed_in": "r²SCAN", "starting_structure": "a calculated one from the Materials Project", "slab": {"atoms": 48, "thickness_A": 11.4, "surface_cell": {"a": 7.99, "b": 11.72, "gamma": 90.0}}}, "ground_state": {"method": "r²SCAN", "program": "our DFT code", "energy_above_hull_meV_per_atom": 60, "magnetic_order_without_4f_moments": "none"}, "notes_on_the_results": {"notes": ["Relaxed in a learned potential, the crystal itself gains a little by distorting, which may have lowered this surface energy by up to 0.08 J/m².", "The remaining notes are on the crystal's structure and ground state.", "The crystal lies 60 meV per atom above another structure of this formula, one built by analogy with a form of ErZnGa, in space group P6_3mc."]}, "run_times": {"this_property": ["The learned potential PET-OMat, first guess at the structure, which DFT may not use (6 atoms): 11 s on 4 vCPUs (AMD EPYC).", "The learned potential PET-OMat, screening and relaxations of candidate slabs, 4 runs (at most 112 atoms): from 58 s (1 face) to 5.2 min (13 faces) on 16 vCPUs (AMD EPYC), summing to 8.8 min.", "Our DFT code, r²SCAN relaxation in a fixed cell, 7 runs (cell with vacuum): from 87 s (48 atoms, 20 k-points, 5 steps) to 5.6 min (84 atoms, 8 k-points, 12 steps) on 16 vCPUs (AMD EPYC), summing to 20 min.", "Our DFT code, r²SCAN single point, 12 runs: from 26 s (6 atoms, 1,470 k-points) to 3.2 min (60 atoms, 28 k-points, cell with vacuum) on 16 vCPUs (AMD EPYC), summing to 19 min.", "Together these used 13 vCPU-hours.", "These runs were for 7 cuts of its faces together."]}}